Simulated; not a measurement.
{"formula": "Mg3FeO4", "space_group": "P-1", "property": "relaxed structure and formation energy", "method": {"name": "r²SCAN+U (U = 2.5 eV on Fe)", "program": "dft", "known_error": "On oxides and halides with a U in our tests, it missed measured formation enthalpies by 0.03 eV per atom and volumes by 1% on average. Its competing phases and elements may have used any of our builds. Put on one zero, their energies agreed within 0.13 meV per atom in nine of ten, but about one magnetic run in fifty ended in another state."}, "notes": ["A learned potential took the relaxation's first steps, and DFT finished it. No distortion of lower symmetry was looked for, except any that an order of spins or orbitals brings, so the crystal may be unstable against one.", "The hull is built from a list of measured and predicted phases of these elements, in the same method. Most of those were relaxed by a learned potential and then loosely by DFT, which in a few left the potential's cell as it was.", "The energies of the metals with a U, and of O₂, F₂ and Cl₂, each have a shift that is fitted to measured formation enthalpies.", "A label such as Mg1 counts that element's sites, in the structure's order.", "The formation energy is relative to hcp Mg, Fe's fitted energy and O₂'s fitted energy.", "Its gap is called direct or indirect in the zone of the magnetic cell, which is twice as large as the crystal's primitive cell and folds its bands.", "In our tests on oxides, the gap in r²SCAN with a U missed measured ones by 0.5 eV on average, and was about as often too wide as too narrow.", "r²SCAN+U can choose the wrong magnetic order, or give one to a crystal that really has none.", "With a U, an order of the d orbitals can distort a crystal far more than it really does."], "caution": "Some of these results are doubtful; see the notes after them.", "structure": {"cell": {"a": 2.995, "b": 4.239, "c": 6.015, "alpha": 90.36, "beta": 90.79, "gamma": 90.31}, "sites": [["Mg", "1a", 0, 0, 0], ["Mg", "2i", 0.4996, 0.5022, 0.2481], ["Fe", "1b", 0, 0, 0.5], ["O", "1c", 0, 0.5, 0], ["O", "1g", 0, 0.5, 0.5], ["O", "2i", 0.4896, 0.9971, 0.7593]], "relaxed_in": "r²SCAN+U (U = 2.5 eV on Fe)", "before_relaxation": {"source": "a calculated one from the Open Quantum Materials Database", "space_group": "Pmmm", "cell": {"a": 2.976, "b": 4.268, "c": 5.996}, "sites": [["Mg", "1a", 0, 0, 0], ["Mg", "2t", 0.5, 0.5, 0.2502], ["Fe", "1c", 0, 0, 0.5], ["O", "1e", 0, 0.5, 0], ["O", "1g", 0, 0.5, 0.5], ["O", "2s", 0.5, 0, 0.241]]}}, "values": {"formation_energy_eV_per_atom": -2.633, "energy_above_hull_meV_per_atom": 14, "band_gap_eV": 2.92, "gap_is_direct": false, "least_direct_gap_eV": 3.03, "density_g_per_cm3": 4.19, "volume_Å3_per_atom": 9.55, "magnetic_order": "antiferromagnetic", "kind_of_order_is_decided_in_this_method": true, "net_moment_μB_per_formula_unit": 0.0, "dimensions_of_bonding": 3, "is_polar": false, "nearest_neighbours_Å": {"Mg–O": 2.07, "Fe–O": 2.12}, "neighbours": {"Mg1": "6 O (2 at 2.07, 2 at 2.09 and 2 at 2.12 Å) [MgO₆ octahedron]", "Mg2": "6 O at 2.10 to 2.14 Å [MgO₆ octahedron]", "Fe": "6 O (2 at 2.12, 2 at 2.13 and 2 at 2.20 Å) [FeO₆ octahedron]", "O1": "6 Mg (2 at 2.10, 2 at 2.12 and 2 at 2.13 Å)", "O2": "4 Mg (2 at 2.12 and 2 at 2.14 Å) and 2 Fe at 2.12 Å", "O3": "4 Mg (1 at 2.07, 1 at 2.09 and 2 at 2.12 Å) and 2 Fe at 2.13 and 2.20 Å"}, "shortest_distances_of_other_pairs_Å": {"Mg–Fe": 2.98, "Mg–Mg": 2.98, "Fe–Fe": 3.0}, "lowest_mixture_of_other_formulas": [{"formula": "MgO", "space_group": "Fm-3m", "share_of_atoms": 0.667, "formation_energy_eV_per_atom": -3.047, "structure_is_from": "the Materials Project"}, {"formula": "MgFe2O4", "space_group": "P4_122", "share_of_atoms": 0.292, "formation_energy_eV_per_atom": -2.111, "structure_is_from": "the Materials Project"}, {"formula": "Fe", "share_of_atoms": 0.042}], "energy_above_that_mixture_meV_per_atom": 14}, "notes_on_the_results": {"notes": ["The crystal's structure is within 0.1 Å of space group P2/m.", "The crystal's relaxation began in space group Pmmm with 8 atoms in the primitive cell, and didn't keep that symmetry.", "Through its 6 O, Mg1 shares edges with 10 Mg and 2 Fe, and corners with 2 Mg (Mg–O–Mg 180°) and 4 Fe. Through its 6 O, Mg2 shares edges with 8 Mg and 4 Fe, and corners with 6 Mg (Mg–O–Mg 177 to 180°). Through its 6 O, Fe shares edges with 10 Mg and 2 Fe, and corners with 4 Mg and 2 Fe (Fe–O–Fe 180°).", "Another structure of this formula, one from the Materials Project in space group C2/m, lies 2 meV per atom below the crystal, which counts as a tie, and has nearly the same volume.", "The lowest calculated mixture of competing phases rests on the fitted energy of Fe, with which that metal's compounds are usually off by 0.1 eV for each of its atoms, and seldom by over 0.3. Alloys and other metal-rich compounds of Fe are left out in r²SCAN+U, and one of them might lower the mixture.", "Occupations of the d shells' natural orbitals, out of 1 for each spin, with U = 2.5 eV on Fe: Fe, majority 1.00 × 4, 0.99 and minority 0.98, 0.14, 0.10, 0.05, 0.04.", "The electrons with a U may settle in several states, and this is the lowest that a search found in this cell. The orbitals with a U have less symmetry than the starting structure, and the atoms were free to follow."]}, "run_times": {"relaxation_and_ground_state": ["The learned potential PET-OMat, first guess at the structure, which DFT may not use (8 atoms): 10 s on 4 vCPUs (AMD EPYC).", "r²SCAN+U single point, 3 runs (8 atoms, 108 k-points, spin-polarised): 16 to 24 s each on 4 vCPUs, summing to 59 s.", "r²SCAN+U search for the lowest filling of the orbitals, 3 runs (spin-polarised, light settings): from 14 s (16 atoms, 20 k-points) to 63 s (8 atoms, 32 k-points) on 4 vCPUs, summing to 1.9 min.", "r²SCAN+U single point, 21 runs: from 4 s (8 atoms, 80 k-points, light settings) to 15 s (16 atoms, 48 k-points, spin-polarised, light settings) on 4 vCPUs, summing to 3.7 min.", "r²SCAN+U single point (32 atoms, 24 k-points, spin-polarised, light settings): 11 s on 16 vCPUs (AMD EPYC).", "r²SCAN+U relaxation (8 atoms, 108 k-points, spin-polarised, 7 steps): 30 s on 4 vCPUs (Intel Xeon).", "r²SCAN+U relaxation, 4 runs (spin-polarised): from 10 s (8 atoms, 120 k-points, 4 steps) to 30 s (16 atoms, 270 k-points, 5 steps) on 16 vCPUs (AMD EPYC), summing to 68 s.", "r²SCAN+U single point with band energies, 2 runs (16 atoms, 270 k-points, spin-polarised): 10 s (bands at 37 k-points) and 34 s (bands at 225 k-points) on 16 vCPUs (AMD EPYC).", "Together these used 62 vCPU-minutes."]}}